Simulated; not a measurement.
{"formula": "CaIr2Ga2", "space_group": "I4/mmm", "property": "optical response and colour of a metal", "method": {"name": "r²SCAN", "program": "dft", "known_error": "In our tests on 21 metals, its reflectance near 633 nm missed the measured one by 4 percentage points in the median, but by 19 to 28 in copper, TiN and AuAl₂, and in an earlier test by 38 in VN."}, "notes": ["The spectrum is that of independent particles, without local fields or spin–orbit coupling. The free electrons' damping isn't calculated, but taken as 0.1 eV. The transitions between bands are smeared by 0.1 eV, and their lifetimes, which would smooth peaks and dips, are left out.", "A reflectance is a flat surface's at normal incidence, and the colour is that of its mirror reflection in daylight. They and ε are means over polarisations. The film is free-standing and has that mean ε, and the sunlight is AM1.5G. The sphere is far smaller than the wavelength, and a value for a range is a mean over photon energy.", "The lowest plasmon is taken as the first energy at which ε₁ rises through zero with an ε₂ under 2, or under 5 if that zero is sharp. The strongest peak of energy loss can lie far higher. Over 8 eV ε₁ often grazes zero, so the plasmon can be many eV wide, and another zero could have counted. Its energy hasn't been tested against measurement."], "values": {"unscreened_plasma_energy_of_free_electrons_eV": 4.74, "least_unscreened_plasma_energy_over_polarisations_eV": 4.41, "polarisation_of_plasmon_and_onset": "along c", "lowest_plasmon_eV": 14.19, "interband_onset_eV": null, "reflectance_percent": {"450 nm": 57, "550 nm": 60, "633 nm": 60, "650 nm": 59}, "permittivity_at_633_nm": {"ε1": 0.25, "ε2": 28}, "interband_ε2": {"0.5 eV": 53, "0.75 eV": 27, "1 eV": 16, "1.25 eV": 16, "1.5 eV": 20, "2 eV": 28, "3 eV": 13, "5 eV": 5.0}, "colour_CIELAB": {"L*": 82, "a*": 0, "b*": 3, "C*": 3}, "sunlight_absorbed_by_an_opaque_piece_percent": 41, "daylight_through_a_10_nm_film_percent": 20, "width_of_hyperbolic_range_eV": 0.0, "absorption_of_a_small_sphere_in_water_um2_per_um3": {"400 to 700 nm": 15, "700 to 1350 nm": 5.4}, "mean_interband_ε2_from_800_to_2500_nm": 23}, "structure": {"cell": {"a": 4.182, "c": 10.538}, "sites": [["Ca", "2a", 0, 0, 0], ["Ir", "4e", 0, 0, 0.3836], ["Ga", "4d", 0, 0.5, 0.25]], "relaxed_in": "r²SCAN", "starting_structure": "a calculated one from the Open Quantum Materials Database"}, "ground_state": {"method": "r²SCAN", "program": "dft", "energy_above_hull_meV_per_atom": 49, "magnetic_order": "none"}, "notes_on_the_results": {"notes": ["The free electrons' plasma energy is 4.74 eV (4.4 across c and 5.3 along c). The plasmon is given for light polarised along c, where the crystal conducts best. That polarisation's ε₁ first rises through zero at 3.64 eV, but with an ε₂ of 6.8 that is too damped to count as a plasmon. The lowest zero that is sharp, or has little loss, is the plasmon at 14.19 eV.", "Up to 8 eV, the mean ε₂ of the transitions between bands has local peaks of 28 at 1.9 eV and 6.4 at 7.5 eV. For light polarised along c, the ε₂ of the transitions between bands is already over 1 at 0.3 eV, the lowest energy that is looked at, so no onset is given. A clear window, in which it stays under 1 just above the plasmon, is looked for only where the plasmon lies under 5 eV.", "At 633 nm, by axis, ε is 5.5 + 30i across c and −10 + 26i along c. Depending on the polarisation, it reflects 57% across c and 66% along c, a contrast of 8 points by the unrounded values.", "Between 0.5 and 5 eV, a small sphere of it in water absorbs with its most prominent peak at 1.05 eV, where its cross-section for each volume is 7.6 μm² per μm³ and ε is −0.67 + 10i for the polarisation that absorbs most. By 5 eV that cross-section has risen further, to 74. The sphere's plasmon needs ε₁ near −3.5 and a small ε₂.", "From 1.07 eV to 2.07 eV, ε₁ is negative for one polarisation and positive for another, and that is the widest of several such stretches. But to count as hyperbolic it has to be larger in size than ε₂ in both, and no such range is 0.05 eV wide. Within that stretch it comes nearest at 1.16 eV, where ε is 5.8 + 10i across c and −14 + 26i along c.", "The remaining notes are on the crystal's structure and ground state.", "The crystal lies 49 meV per atom above another structure of this formula, one from OQMD in space group P4/nmm."]}, "run_times": {"this_property": ["r²SCAN single point with independent-particle optics (5 atoms, 800 k-points, 400-point k-mesh for the optics, 79 bands, k·p interpolation between the k-points): 52 s on 4 vCPUs (Intel Xeon)."]}}